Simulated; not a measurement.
{"formula": "Ca2CuIrO6", "space_group": "P-1", "property": "relaxed structure and formation energy", "method": {"name": "r²SCAN", "program": "dft", "known_error": "On oxides and halides in our tests, it missed measured formation enthalpies by 0.07 eV per atom and volumes by 1% on average. Its competing phases and elements may have used any of our builds. Put on one zero, their energies agreed within 0.13 meV per atom in nine of ten, but about one magnetic run in fifty ended in another state."}, "notes": ["The values with spin–orbit coupling rest on a further run, with no atom moved and the spins started along c. All the others leave it out.", "The hull is built from a list of measured and predicted phases of these elements, in the same method. Most of those were relaxed by a learned potential and then loosely by DFT, which in a few left the potential's cell as it was.", "In our tests the cohesive energies of 22 transition metals missed by 0.4 eV per atom on average, and a compound carries its elements' errors in proportion.", "A label such as O1 counts that element's sites, in the structure's order.", "The formation energy is relative to fcc Ca, fcc Cu, fcc Ir and O₂ molecules.", "Its gap is called direct or indirect in the zone of the magnetic cell, which is twice as large as the crystal's primitive cell and folds its bands.", "With spin–orbit coupling a gap in r²SCAN is usually too narrow, so it needn't be nearer the real one than the gap without.", "The magnetic orders were compared without spin–orbit coupling, which is strong on Ir, and can change which is lowest.", "r²SCAN can choose the wrong magnetic order, or give one to a crystal that really has none."], "caution": "Some of these results are doubtful; see the notes after them.", "structure": {"cell": {"a": 5.217, "b": 5.275, "c": 5.585, "alpha": 118.13, "beta": 116.99, "gamma": 89.98}, "sites": [["Ca", "2i", 0.2345, 0.7245, 0.459], ["Cu", "1a", 0, 0, 0], ["Ir", "1e", 0.5, 0.5, 0], ["O", "2i", 0.181, 0.6846, 0.9883], ["O", "2i", 0.2385, 0.2085, 0.5571], ["O", "2i", 0.3619, 0.2661, 0.1246]], "relaxed_in": "r²SCAN", "before_relaxation": {"source": "a calculated one from the Alexandria database", "space_group": "P-1", "cell": {"a": 5.21, "b": 5.245, "c": 5.713, "alpha": 116.5, "beta": 116.14, "gamma": 90.08}, "sites": [["Ca", "2i", 0.2312, 0.7169, 0.4474], ["Cu", "1a", 0, 0, 0], ["Ir", "1e", 0.5, 0.5, 0], ["O", "2i", 0.173, 0.6826, 0.9869], ["O", "2i", 0.2449, 0.2119, 0.5746], ["O", "2i", 0.3681, 0.2696, 0.141]]}}, "values": {"formation_energy_eV_per_atom": -1.799, "energy_above_hull_meV_per_atom": 56, "cohesive_energy_eV_per_atom": 5.02, "band_gap_eV": 0.42, "gap_is_direct": false, "least_direct_gap_eV": 0.56, "density_g_per_cm3": 6.17, "volume_Å3_per_atom": 11.62, "magnetic_order": "antiferromagnetic", "kind_of_order_is_decided_in_this_method": true, "net_moment_μB_per_formula_unit": 0.0, "formation_energy_with_spin_orbit_eV_per_atom": -1.808, "band_gap_with_spin_orbit_eV": 0.28, "dimensions_of_bonding": 3, "is_polar": false, "nearest_neighbours_Å": {"Cu–O": 1.9, "Ir–O": 1.92, "Ca–O": 2.3}, "neighbours": {"Ca": "8 O at 2.30 to 3.02 Å [2 more O at 3.19 Å]", "Cu": "6 O (2 at 1.90, 2 at 1.98 and 2 at 2.39 Å) [CuO₆ octahedron, uneven bonds, angles 83 to 97°]", "Ir": "6 O (4 at 1.92 and 2 at 1.95 Å) [IrO₆ octahedron]", "O1": "1 Cu at 1.90 Å, 1 Ir at 1.92 Å (Cu–O–Ir 152°) and 2 Ca at 2.37 and 2.42 Å", "O2": "1 Ir at 1.92 Å, 4 Ca (2 at 2.34 to 2.46 and 2 at 2.82 to 3.02 Å) and 1 Cu at 2.39 Å", "O3": "1 Ir at 1.95 Å, 1 Cu at 1.98 Å (Ir–O–Cu 142°) and 2 Ca at 2.30 and 2.58 Å"}, "shortest_distances_of_other_pairs_Å": {"Ca–Ir": 3.2, "Ca–Cu": 3.25, "Ca–Ca": 3.66, "Cu–Ir": 3.71}, "lowest_mixture_of_other_formulas": [{"formula": "CaCu2O4", "space_group": "I4_1/a", "share_of_atoms": 0.35, "formation_energy_eV_per_atom": -1.502, "structure_is_from": "the Materials Project"}, {"formula": "Ca2Ir2O7", "space_group": "Fd-3m", "share_of_atoms": 0.275, "formation_energy_eV_per_atom": -1.795, "structure_is_from": "Alexandria"}, {"formula": "Ca5Ir3O12", "space_group": "P-62m", "share_of_atoms": 0.25, "formation_energy_eV_per_atom": -2.159, "structure_is_from": "OQMD"}, {"formula": "Ca3IrO6", "space_group": "R-3", "share_of_atoms": 0.125, "formation_energy_eV_per_atom": -2.364, "structure_is_from": "OQMD"}], "energy_above_that_mixture_meV_per_atom": 56}, "notes_on_the_results": {"notes": ["DFT reaches this structure both by itself and after a learned potential has taken the relaxation's first steps. No distortion of lower symmetry was looked for, except any that an order of spins or orbitals brings, so the crystal may be unstable against one.", "Through its 8 O, Ca shares faces with 1 Ca, 1 Cu and 1 Ir, edges with 4 Ca, 2 Cu and 2 Ir, and corners with 4 Ca, 1 Cu and 1 Ir. Through its 6 O, Cu shares faces with 2 Ca, edges with 4 Ca, and corners with 2 Ca and 6 Ir. Through its 6 O, Ir shares faces with 2 Ca, edges with 4 Ca, and corners with 2 Ca and 6 Cu.", "Another structure of this formula, one from the Materials Project in space group P2_1/c, lies 28 meV per atom below the crystal. That structure has a formation energy of −1.826 eV per atom and 11.3 Å³ per atom, and is listed with 20 atoms in its primitive cell. On its own mesh of k-points, that structure's gap is zero in r²SCAN (a full calculation may find another magnetic order, and a gap that differs by about 1 eV).", "Without a U, the gap in r²SCAN of a compound with moments on an open d shell can be several times too narrow."]}, "run_times": {"relaxation_and_ground_state": ["The learned potential PET-MAD, first guess at the structure, which DFT may not use (10 atoms): 12 s on 4 vCPUs (AMD EPYC).", "r²SCAN single point, 3 runs (10 atoms): from 14 s (175 k-points, light settings) to 18 s (90 k-points, spin-polarised) on 4 vCPUs (AMD EPYC), summing to 49 s.", "r²SCAN single point, 24 runs (spin-polarised): from 7 s (10 atoms, 180 k-points, light settings) to 51 s (20 atoms, 192 k-points) on 16 vCPUs (AMD EPYC), summing to 6.1 min.", "r²SCAN relaxation, 2 runs (10 atoms, spin-polarised): 60 s (5×5×5 k-mesh, 6 steps) and 3.1 min (392 k-points, 9 steps) on 16 vCPUs (AMD EPYC).", "r²SCAN single point (20 atoms, 90 k-points, spin-polarised, light settings): 19 s on 16 vCPUs (AMD EPYC).", "r²SCAN relaxation, 3 runs (20 atoms, spin-polarised): from 25 s (150 k-points, 5 steps) to 48 s (90 k-points, 6 steps) on 16 vCPUs (AMD EPYC), summing to 1.7 min.", "r²SCAN single point with band energies, 3 runs (20 atoms, spin-polarised): from 13 s (60 k-points, bands at 12 k-points) to 37 s (150 k-points, bands at 273 k-points) on 16 vCPUs (AMD EPYC), summing to 75 s.", "r²SCAN+SOC single point with band energies, 2 runs (20 atoms, 60 k-points): 45 s (bands at 12 k-points) and 45 s (with a search for the band edges over many further k-points) on 16 vCPUs (AMD EPYC).", "Together these used 4.1 vCPU-hours."]}}